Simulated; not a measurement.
{"formula": "Mn2IrO6", "space_group": "Pnnm", "property": "electric field gradients and quadrupole couplings", "method": {"name": "r²SCAN+U (U = 1.7 eV on Mn)", "program": "dft", "known_error": "These runs use the DFT code's usual PAW data, as the ground state did."}, "notes": ["The gradients are for atoms at rest. Vzz is the tensor's principal value of largest size. A coupling is the size of eQVzz/h, for the isotope's tabulated quadrupole moment Q (Stone, IAEA, INDC(NDS)-0833, 2021). A site's number counts its element's sites in the structure's order.", "Spin–orbit coupling is left out, which can move the gradients at and beside Ir. In our tests it moved some heavy elements' by next to nothing, and Bi's in Bi₂Se₃ by over half.", "The gradients are those of the magnetic state, whose order, uneven filling of the orbitals or slight distortion can give a site a gradient or an asymmetry that the structure's symmetry forbids. Where it makes a site's atoms differ, the largest is given. An NQR line leaves out the hyperfine field of that order, which would split it.", "The gradient at Ir depends on how its open d shell is filled, which spin–orbit coupling, left out here, can change. In our tests on four salts of Fe with nearly degenerate d orbitals, the splittings were mostly 1.6 to 3 times too large.", "The remaining notes are on the crystal's structure and ground state.", "The magnetic orders were compared without spin–orbit coupling, which is strong on Ir, and can change which is lowest.", "r²SCAN+U can choose the wrong magnetic order, or give one to a crystal that really has none."], "caution": "Some of these results are doubtful; see the notes after them.", "structure": {"cell": {"a": 4.366, "b": 5.07, "c": 8.321}, "sites": [["Mn", "4e", 0, 0, 0.1806], ["Ir", "2c", 0, 0.5, 0], ["O", "4g", 0.2152, 0.1535, 0], ["O", "8h", 0.2367, 0.6783, 0.1674]], "relaxed_in": "r²SCAN+U (U = 1.7 eV on Mn)", "starting_structure": "a calculated one from the Alexandria database"}, "values": {"sites": {"Mn": {"Vzz_1e21_V_per_m2": 3.54, "asymmetry": 0.12, "isotope": "55Mn", "quadrupole_coupling_size_MHz": 28.3, "highest_NQR_line_MHz": 8.46}, "Ir": {"Vzz_1e21_V_per_m2": -21.4, "asymmetry": 0.39, "Vzz_axis": "towards a neighbouring O", "isotope": "191Ir", "quadrupole_coupling_size_MHz": 422, "highest_NQR_line_MHz": 216}, "O1": {"Vzz_1e21_V_per_m2": -4.19, "asymmetry": 0.33, "isotope": "17O", "quadrupole_coupling_size_MHz": 2.59, "highest_NQR_line_MHz": 0.763}, "O2": {"Vzz_1e21_V_per_m2": -9.47, "asymmetry": 0.17, "isotope": "17O", "quadrupole_coupling_size_MHz": 5.86, "highest_NQR_line_MHz": 1.75}}}, "ground_state": {"method": "r²SCAN+U", "program": "dft", "energy_above_hull_meV_per_atom": 74, "magnetic_order": "ferrimagnetic"}, "notes_on_the_results": {"notes": ["By Löwdin's projections in the DFT code, Ir's d orbitals hold 6.92 electrons, and dxy + dx²−y² − (dxz + dyz)/2 − dz² is −0.28, with z along the axis of Vzz. These counts move charge from anions to cations, so they compare only between sites with like neighbours, and to about 0.03 electron. A positive imbalance makes Vzz more positive, but uneven p orbitals, which aren't counted, often outweigh it.", "The gradient at Ir is less sure than the known error says.", "At Mn, O1 and O2, a coarser mesh of k-points may change the gradient by up to a quarter, or by 0.04 × 10²¹ V/m² where it is small.", "The remaining notes are on the crystal's structure and ground state.", "The gap depends on the magnetic order: on the k-points of the final runs in r²SCAN+U, an order with opposed spins at +10.8 meV per Mn or Ir atom has a gap of about 0.5 eV, where the given order has none.", "The electrons with a U may settle in several states, and this is the lowest that a search found in this cell.", "The crystal comes out as a metal with its U, which suits insulators: a U favours moments, and an order of charges or orbitals that would open a gap can be missed.", "We don't give the band gap with spin–orbit coupling, which is in doubt."]}, "run_times": {"this_property": ["r²SCAN+U single point with electric field gradients (18 atoms, 1,056 k-points, spin-polarised): 63 s on 16 vCPUs (Intel Xeon).", "r²SCAN+U single point with electric field gradients on a coarser k-mesh as a check (18 atoms, 448 k-points, spin-polarised): 2.9 min on 4 vCPUs (Intel Xeon).", "r²SCAN+U single point (18 atoms, 550 k-points, spin-polarised): 30 s on 16 vCPUs (AMD EPYC).", "Together these used 36 vCPU-minutes."]}}